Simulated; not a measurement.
{"formula": "Y2Rh4PtB4", "space_group": "Fmmm", "property": "relaxed structure and formation energy", "method": {"name": "r²SCAN", "program": "dft", "known_error": "On alloys and other crystals with few anions or none in our tests, it missed measured formation enthalpies by 0.05 eV per atom and volumes by 1.5% on average. Its competing phases and elements may have used any of our builds. Put on one zero, their energies agreed within 0.13 meV per atom in nine of ten, but about one magnetic run in fifty ended in another state."}, "notes": ["A learned potential took the relaxation's first steps, and DFT finished it. No distortion of lower symmetry was looked for, except any that an order of spins or orbitals brings, so the crystal may be unstable against one.", "The values with spin–orbit coupling rest on a further run, with no atom moved. All the others leave it out.", "The hull is built from a list of measured and predicted phases of these elements, in the same method. Most of those were relaxed by a learned potential and then loosely by DFT, which in a few left the potential's cell as it was.", "In our tests the cohesive energies of 22 transition metals missed by 0.4 eV per atom on average, and a compound carries its elements' errors in proportion.", "The states at the Fermi level are averaged over about 0.1 eV.", "A label such as Rh1 counts that element's sites, in the structure's order.", "The formation energy is relative to hcp Y (ferromagnetic in r²SCAN, unlike the real metal; the moments lower that metal by about 40 meV per Y atom), fcc Rh, fcc Pt and α-rhombohedral B.", "Our list of phases has no other structure of this formula, so none was compared."], "structure": {"cell": {"a": 5.446, "b": 9.777, "c": 11.3}, "sites": [["Y", "8i", 0, 0, 0.3551], ["Rh", "8e", 0.25, 0.25, 0], ["Rh", "8f", 0.25, 0.25, 0.25], ["Pt", "4a", 0, 0, 0], ["B", "16m", 0, 0.157, 0.1345]], "relaxed_in": "r²SCAN", "before_relaxation": {"source": "a calculated one from the Open Quantum Materials Database", "space_group": "Fmmm", "cell": {"a": 5.477, "b": 9.83, "c": 11.346}, "sites": [["Y", "8i", 0, 0, 0.3544], ["Rh", "8e", 0.25, 0.25, 0], ["Rh", "8f", 0.25, 0.25, 0.25], ["Pt", "4a", 0, 0, 0], ["B", "16m", 0, 0.156, 0.1348]]}}, "values": {"formation_energy_eV_per_atom": -0.769, "energy_above_hull_meV_per_atom": 54, "cohesive_energy_eV_per_atom": 6.26, "band_gap_eV": 0.0, "states_at_fermi_level_per_eV_per_atom": 0.35, "unenhanced_sommerfeld_coefficient_mJ_per_K2_per_mol_of_atoms": 0.82, "density_g_per_cm3": 9.14, "volume_Å3_per_atom": 13.67, "magnetic_order": "none", "formation_energy_with_spin_orbit_eV_per_atom": -0.766, "band_gap_with_spin_orbit_eV": 0.0, "states_at_fermi_level_with_spin_orbit_per_eV_per_atom": 0.35, "dimensions_of_bonding": 3, "is_polar": false, "nearest_neighbours_Å": {"Rh–B": 2.09, "Pt–B": 2.16, "Y–B": 2.93}, "neighbours": {"Y": "8 B (2 at 2.93, 4 at 3.13 and 2 at 3.36 Å), 8 Rh (4 at 3.04 and 4 at 3.24 Å), 2 Pt at 3.18 Å and 3 Y (1 at 3.28 and 2 at 3.61 Å)", "Rh1": "4 B at 2.23 Å, 4 Rh (2 at 2.72 and 2 at 2.83 Å), 2 Pt at 2.80 Å and 4 Y at 3.24 Å", "Rh2": "4 B at 2.09 Å, 4 Rh (2 at 2.72 and 2 at 2.83 Å) and 4 Y at 3.04 Å", "Pt": "4 B at 2.16 Å, 4 Rh at 2.80 Å and 4 Y at 3.18 Å", "B": "4 Rh (2 at 2.09 and 2 at 2.23 Å), 1 Pt at 2.16 Å and 3 Y (1 at 2.93 and 2 at 3.13 Å)"}, "lowest_mixture_of_other_formulas": [{"formula": "Y3Rh8B6", "space_group": "Fmmm", "share_of_atoms": 0.604, "formation_energy_eV_per_atom": -0.787, "structure_is_from": "our own calculations"}, {"formula": "YPt2B", "space_group": "P6_222", "share_of_atoms": 0.182, "formation_energy_eV_per_atom": -1.099, "structure_is_from": "the Materials Project"}, {"formula": "Y2Rh9B6", "space_group": "P6/mmm", "share_of_atoms": 0.121, "formation_energy_eV_per_atom": -0.702, "structure_is_from": "the Materials Project"}, {"formula": "YRhB4", "space_group": "I4/mmm", "share_of_atoms": 0.094, "formation_energy_eV_per_atom": -0.675, "structure_is_by_analogy": true}], "energy_above_that_mixture_meV_per_atom": 54}, "notes_on_the_results": {"notes": ["No lower state came from starting with parallel or opposed spins."]}, "run_times": {"relaxation_and_ground_state": ["The learned potential PET-MAD, first guess at the structure, which DFT may not use (11 atoms): 16 s on 4 vCPUs (Intel Xeon).", "r²SCAN single point, 6 runs (11 atoms): from 13 s (240 k-points, light settings) to 44 s (240 k-points, spin-polarised, light settings) on 4 vCPUs (Intel Xeon), summing to 2.8 min.", "r²SCAN single point, 5 runs: from 10 s (11 atoms, 9×9×9 k-mesh) to 24 s (22 atoms, 120 k-points, spin-polarised, light settings) on 16 vCPUs (Intel Xeon), summing to 85 s.", "r²SCAN relaxation, 2 runs (11 atoms): 9 s (256 k-points, 6 steps) and 14 s (9×9×9 k-mesh, 3 steps) on 16 vCPUs (Intel Xeon).", "r²SCAN single point with band energies (11 atoms, 7×7×7 k-mesh, bands at 258 k-points): 12 s on 16 vCPUs (Intel Xeon).", "r²SCAN single point with density of states (11 atoms, 162 k-points, 1,296-point k-mesh for the density of states): 10 s on 16 vCPUs (Intel Xeon).", "r²SCAN+SOC single point with density of states (11 atoms, 162 k-points, 1,296-point k-mesh for the density of states): 45 s on 16 vCPUs (Intel Xeon).", "Together these used 59 vCPU-minutes."]}}